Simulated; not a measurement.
{"material": "amorphous Mg₀.₈Nb₀.₂O₁.₁₁N₀.₁₂ on monolayer MoTe₂", "family": "amorphous insulators on monolayer channels", "design": {"channel": "MoTe2", "host": "Mg", "guest": "Nb", "share": 0.2, "nitrogen": 0.1}, "what": "one periodic stack of amorphous Mg₀.₈Nb₀.₂O₁.₁₁N₀.₁₂ and monolayer MoTe₂, with two interfaces", "formula": "Mg60Mo12Nb15H8N9O88Te24", "method": "A stack is periodic, with one perfect trigonal prismatic sheet of 12 formula units between the two faces of a film of the insulator. The film was melted and quenched alone by the learned potential PET-MAD, with every mass set to 25 u, and four hydrogens on each face, which extra anions balance (two H₂O in an oxide). Restraints kept it within 21 Å, the anions apart, and each hydrogen on an anion near its face. That potential, with D3's dispersion, laid the sheet on the film and set the stack's height. Then r²SCAN+rVV10 relaxed its atoms for up to about eight steps at Γ, and r²SCAN at one other k-point lined up the sheet and the film's middle by the potentials at their atoms. The insulator's edges are medians over 6 cells of the glass alone, which PET-MAD quenched and r²SCAN relaxed. They are from PBE0 with 1/ε∞ of exact exchange, in one snapshot of PET-MAD's zero-point and 300 K vibrations. The sheet is cut from the 2H crystal, as r²SCAN+rVV10 relaxes that. Its edges are the free sheet's in HSE06, each moved as spin–orbit coupling moves r²SCAN's. The code is our DFT code, but for the crystal, the spin–orbit shifts and the glass's ε∞, which are VASP's.", "check_against_measurements": {"summary": "This method failed its check, against 20 barriers for holes by photoemission on MoS₂ and WS₂ of one or more layers. A change of insulator was 1.31 eV off (root mean square), where 0.5 was allowed and predicting no change gives 1.28. The values were 1.0 eV off, and the worst, one each of TiO₂ and ZnO, 2.5 eV. Three changes of channel on silica were 0.95 eV off, against 0.57. Six conduction edges by internal photoemission were from 0.4 eV too low to 1.4 eV too high. These figures are from before hydrogen was tethered to the anions in the melt. The channel's gap, which the barrier for electrons subtracts, is unchecked, as are the density, the permittivity and the bonds.", "properties": {}}, "caveats": ["The barriers rest on the dipoles of the film's faces, which the potential and the assumed amount of hydrogen set, and the standard errors leave that out. The potential feels no long-range field, and nothing keeps a film unpolarised. So a stack's barriers are for the film's middle, between faces whose own can differ by 2 eV. An insulator that is grown on a sheet may meet it quite differently, and its screening of the sheet's gap isn't included.", "A stack has a gap if r²SCAN gives it over 0.3 eV at its one k-point. The others are averaged in, and the mean is unsound if they are the majority.", "By our own rule, a cell is partly crystallised if its cations' strongest Bragg peak is over half a perfect crystal's. Glassy ones have 0.15 to 0.4 of it, and some lie between.", "The hybrid's gaps of these glasses can miss those of real films by about 2 eV either way. Silica's is 9.9 eV against a measured 8.9 (Afanas'ev and Stesmans, 2000).", "The quick quench leaves defects in some films, such as molecules of water, or silicon with under four anions."], "this_stack": {"electron_barrier_ev": 2.363, "hole_barrier_ev": 1.675, "r2scan_gap_at_one_k_point_ev": 0.312}, "mean_of_all_stacks": {"electron_barrier_ev": 2.104, "hole_barrier_ev": 1.933, "percent_with_a_gap": 100.0}, "partly_crystallised": false, "strongest_bragg_peak_of_the_cations": 0.173, "closest_pair_across_without_hydrogen": {"atoms": "Te–O", "angstrom": 3.19}, "hydrogens_on_no_anion": 0, "oxygens_with_two_or_more_hydrogens": 0, "quench_ps": 15.6, "structure_from_learned_potential": {"lattice_angstrom": [[12.271, 0.0, 0.0], [-6.135, 10.627, 0.0], [0.0, 0.0, 26.108]], "sites_fractional": [["Mo", 0.1582, 0.6653, 0.0702], ["Te", 0.82, 0.3299, 0.004], ["Te", 0.8247, 0.3302, 0.1402], ["Mo", 0.3266, 0.9996, 0.0724], ["Te", 0.9912, 0.664, 0.0019], ["Te", 0.994, 0.6651, 0.1405], ["Mo", 0.1589, 0.1649, 0.0724], ["Te", 0.827, 0.8313, 0.0026], ["Te", 0.8293, 0.8346, 0.1391], ["Mo", 0.3275, 0.499, 0.0706], ["Te", 0.9932, 0.1621, 0.0023], ["Te", 0.9908, 0.1644, 0.1401], ["Mo", 0.4948, 0.8312, 0.0715], ["Te", 0.1584, 0.4971, 0.0016], ["Te", 0.1552, 0.4953, 0.1363], ["Mo", 0.4929, 0.3315, 0.073], ["Te", 0.1611, 0.9999, 0.0034], ["Te", 0.1596, 0.9985, 0.1413], ["Mo", 0.6604, 0.6651, 0.0719], ["Te", 0.3266, 0.3302, 0.0034], ["Te", 0.3256, 0.3333, 0.1408], ["Mo", 0.8262, 0.999, 0.0711], ["Te", 0.495, 0.6653, 0.0024], ["Te", 0.4935, 0.6644, 0.1405], ["Mo", 0.6564, 0.1624, 0.0728], ["Te", 0.3278, 0.8331, 0.0033], ["Te", 0.3271, 0.8307, 0.139], ["Mo", 0.8265, 0.4995, 0.0723], ["Te", 0.492, 0.165, 0.0038], ["Te", 0.4918, 0.1645, 0.1423], ["Mo", 0.9948, 0.8319, 0.0714], ["Te", 0.6589, 0.4976, 0.0038], ["Te", 0.6605, 0.4986, 0.1416], ["Mo", 0.9889, 0.3277, 0.0702], ["Te", 0.6593, 0.9986, 0.0028], ["Te", 0.6595, 0.9966, 0.1411], ["N", 0.3679, 0.4936, 0.7475], ["Nb", 0.3728, 0.3236, 0.7371], ["O", 0.0705, 0.6653, 0.5864], ["Mg", 0.9656, 0.7878, 0.3691], ["Mg", 0.0939, 0.446, 0.8578], ["O", 0.1288, 0.604, 0.4563], ["O", 0.905, 0.6397, 0.4174], ["Mg", 0.0083, 0.6276, 0.2777], ["Mg", 0.8445, 0.9122, 0.7142], ["O", 0.2836, 0.5951, 0.5355], ["Mg", 0.3533, 0.7406, 0.288], ["Mg", 0.6072, 0.8724, 0.652], ["Mg", 0.2389, 0.1484, 0.5251], ["O", 0.1483, 0.0023, 0.5783], ["O", 0.9661, 0.3008, 0.8979], ["O", 0.4136, 0.8508, 0.4358], ["O", 0.7203, 0.3076, 0.6866], ["Mg", 0.6534, 0.1823, 0.5162], ["O", 0.4297, 0.3872, 0.4793], ["O", 0.6227, 0.4955, 0.5881], ["O", 0.5438, 0.6867, 0.5129], ["O", 0.5858, 0.0951, 0.4528], ["N", 0.1626, 0.8497, 0.3824], ["Mg", 0.9293, 0.8781, 0.837], ["Mg", 0.5305, 0.3452, 0.53], ["O", 0.6681, 0.3061, 0.5735], ["Mg", 0.4367, 0.662, 0.5775], ["O", 0.2398, 0.2395, 0.7887], ["Mg", 0.1815, 0.1808, 0.3126], ["Mg", 0.2686, 0.4016, 0.3812], ["Mg", 0.2039, 0.0314, 0.3972], ["O", 0.9143, 0.4384, 0.8341], ["Mg", 0.3054, 0.7224, 0.4842], ["Mg", 0.127, 0.4378, 0.2899], ["Nb", 0.5254, 0.5642, 0.4643], ["Nb", 0.3126, 0.6168, 0.7903], ["Mg", 0.8556, 0.3012, 0.7244], ["Mg", 0.967, 0.4579, 0.4758], ["Nb", 0.7181, 0.6628, 0.6187], ["O", 0.0927, 0.1578, 0.495], ["O", 0.3625, 0.544, 0.4326], ["O", 0.4476, 0.2286, 0.7576], ["O", 0.3789, 0.2465, 0.5754], ["O", 0.9941, 0.3109, 0.2471], ["O", 0.9689, 0.1744, 0.3519], ["Mg", 0.3172, 0.8351, 0.3743], ["O", 0.165, 0.5511, 0.6419], ["O", 0.0565, 0.869, 0.8793], ["O", 0.62, 0.3096, 0.473], ["N", 0.6744, 0.4087, 0.3727], ["Mg", 0.4423, 0.383, 0.6247], ["Mg", 0.8526, 0.6976, 0.4925], ["O", 0.294, 0.667, 0.3554], ["N", 0.4663, 0.9421, 0.3189], ["O", 0.8055, 0.8207, 0.4706], ["Mg", 0.9699, 0.9502, 0.5874], ["O", 0.5873, 0.6291, 0.3976], ["O", 0.3032, 0.2523, 0.676], ["O", 0.1901, 0.997, 0.698], ["Mg", 0.398, 0.9958, 0.4762], ["Mg", 0.1619, 0.809, 0.8474], ["O", 0.2758, 0.4905, 0.8495], ["Mg", 0.3895, 0.2507, 0.4292], ["O", 0.1128, 0.3822, 0.4126], ["O", 0.2749, 0.8927, 0.6221], ["O", 0.8223, 0.5044, 0.2845], ["Mg", 0.072, 0.1887, 0.4184], ["O", 0.3054, 0.094, 0.4677], ["Nb", 0.2647, 0.4963, 0.6808], ["O", 0.7083, 0.1662, 0.3653], ["O", 0.8107, 0.5383, 0.7605], ["O", 0.8958, 0.1623, 0.4557], ["O", 0.2521, 0.068, 0.3117], ["Mg", 0.9017, 0.8528, 0.2707], ["Mg", 0.6121, 0.8845, 0.3063], ["O", 0.3346, 0.8894, 0.8714], ["Mg", 0.2573, 0.737, 0.6562], ["O", 0.8243, 0.5681, 0.6438], ["O", 0.8189, 0.8127, 0.3442], ["O", 0.0299, 0.512, 0.3271], ["O", 0.9517, 0.8565, 0.7482], ["O", 0.0318, 0.3073, 0.8045], ["O", 0.7964, 0.1778, 0.5522], ["Mg", 0.9774, 0.9638, 0.4768], ["O", 0.9831, 0.4768, 0.7236], ["Mg", 0.4015, 0.5176, 0.2772], ["O", 0.6338, 0.7627, 0.6065], ["O", 0.2803, 0.5742, 0.2496], ["Mg", 0.6403, 0.1104, 0.2925], ["N", 0.2555, 0.8427, 0.5147], ["O", 0.5025, 0.6963, 0.304], ["Nb", 0.6288, 0.2409, 0.4034], ["Mg", 0.7527, 0.4808, 0.4456], ["Mg", 0.1176, 0.5256, 0.5694], ["Mg", 0.2826, 0.1034, 0.6305], ["Nb", 0.0639, 0.1784, 0.7932], ["N", 0.168, 0.6166, 0.8127], ["O", 0.0982, 0.7252, 0.6959], ["O", 0.6724, 0.5589, 0.4838], ["O", 0.9897, 0.0583, 0.8417], ["O", 0.2451, 0.9054, 0.7805], ["O", 0.74, 0.0359, 0.2737], ["O", 0.2444, 0.2318, 0.39], ["O", 0.6204, 0.0417, 0.6505], ["O", 0.7552, 0.7758, 0.8132], ["N", 0.8448, 0.7552, 0.5758], ["O", 0.9935, 0.7737, 0.293], ["Mg", 0.6298, 0.8102, 0.7914], ["Mg", 0.5678, 0.1963, 0.7178], ["Mg", 0.4597, 0.7028, 0.3822], ["O", 0.1979, 0.7558, 0.2624], ["O", 0.4358, 0.8138, 0.6239], ["O", 0.6328, 0.8705, 0.3814], ["O", 0.8774, 0.9999, 0.5407], ["O", 0.8693, 0.2015, 0.6688], ["Mg", 0.7298, 0.8026, 0.4069], ["Nb", 0.9709, 0.5545, 0.7831], ["Mg", 0.7996, 0.6883, 0.7633], ["O", 0.052, 0.2163, 0.5943], ["Mg", 0.0, 0.5665, 0.656], ["O", 0.8654, 0.526, 0.5144], ["O", 0.2468, 0.3763, 0.3071], ["Mg", 0.5283, 0.5877, 0.7019], ["N", 0.5804, 0.2385, 0.2791], ["O", 0.4982, 0.0268, 0.7507], ["Mg", 0.893, 0.2518, 0.3919], ["Nb", 0.6472, 0.4048, 0.2989], ["N", 0.3981, 0.5279, 0.6377], ["O", 0.1357, 0.3239, 0.6944], ["Mg", 0.8603, 0.2559, 0.836], ["Mg", 0.7547, 0.2254, 0.622], ["Nb", 0.4556, 0.988, 0.617], ["O", 0.0393, 0.3775, 0.5205], ["O", 0.7314, 0.7385, 0.2488], ["O", 0.0019, 0.0376, 0.281], ["O", 0.9263, 0.9962, 0.6507], ["O", 0.7176, 0.6963, 0.6959], ["Mg", 0.7135, 0.4593, 0.6992], ["Nb", 0.0021, 0.1756, 0.6601], ["O", 0.3066, 0.6594, 0.7184], ["O", 0.8485, 0.3769, 0.4212], ["Nb", 0.1014, 0.8509, 0.7353], ["Mg", 0.0929, 0.7482, 0.4468], ["Mg", 0.4204, 0.0955, 0.3131], ["Mg", 0.8762, 0.496, 0.3614], ["Nb", 0.14, 0.8323, 0.5582], ["Mg", 0.3506, 0.0484, 0.735], ["O", 0.9716, 0.0943, 0.7363], ["O", 0.4599, 0.1671, 0.3845], ["Mg", 0.6599, 0.0426, 0.7315], ["O", 0.4389, 0.107, 0.6615], ["Mg", 0.9187, 0.1409, 0.2768], ["Mg", 0.5706, 0.9775, 0.3994], ["Mg", 0.4102, 0.9098, 0.8049], ["O", 0.6717, 0.8911, 0.7241], ["Mg", 0.1698, 0.8868, 0.3044], ["O", 0.9066, 0.4198, 0.6061], ["Mg", 0.6489, 0.6657, 0.3155], ["Mg", 0.7237, 0.8271, 0.5328], ["O", 0.5477, 0.4872, 0.2879], ["Nb", 0.7999, 0.4702, 0.58], ["O", 0.0298, 0.828, 0.5008], ["Mg", 0.2024, 0.4667, 0.4782], ["O", 0.4587, 0.773, 0.8075], ["O", 0.0158, 0.725, 0.8], ["O", 0.5394, 0.4336, 0.6979], ["Nb", 0.9421, 0.1815, 0.523], ["O", 0.4946, 0.0493, 0.5524], ["Mg", 0.139, 0.551, 0.3866], ["O", 0.0245, 0.996, 0.4051], ["Mg", 0.9215, 0.9993, 0.3501], ["O", 0.765, 0.178, 0.7766], ["H", 0.2157, 0.783, 0.2272], ["H", 0.2584, 0.5735, 0.2143], ["H", 0.9315, 0.3308, 0.2359], ["H", 0.7008, 0.6771, 0.2221], ["H", 0.936, 0.3105, 0.9305], ["H", 0.0916, 0.9316, 0.9058], ["H", 0.3067, 0.4324, 0.847], ["H", 0.3627, 0.8724, 0.9031]]}, "structure_after_r2scan": {"lattice_angstrom": [[12.271, 0.0, 0.0], [-6.135, 10.627, 0.0], [0.0, 0.0, 26.108]], "sites_fractional": [["Mo", 0.1464, 0.618, 0.0688], ["Te", 0.8203, 0.2945, 0.0095], ["Te", 0.8245, 0.2955, 0.133], ["Mo", 0.3276, 0.9823, 0.0711], ["Te", 0.9936, 0.6309, 0.9973], ["Te", 0.9954, 0.6313, 0.1415], ["Mo", 0.1446, 0.1167, 0.0708], ["Te", 0.8279, 0.7995, 0.0067], ["Te", 0.831, 0.8013, 0.1309], ["Mo", 0.328, 0.4794, 0.0688], ["Te", 0.995, 0.1308, 0.9973], ["Te", 0.9932, 0.1334, 0.142], ["Mo", 0.5109, 0.7969, 0.0702], ["Te", 0.1603, 0.4651, 0.9974], ["Te", 0.1577, 0.4616, 0.1385], ["Mo", 0.5107, 0.298, 0.0715], ["Te", 0.1626, 0.9674, 0.9992], ["Te", 0.1587, 0.9647, 0.1427], ["Mo", 0.6466, 0.6163, 0.0698], ["Te", 0.3285, 0.2965, 0.0078], ["Te", 0.3274, 0.299, 0.1337], ["Mo", 0.8276, 0.9825, 0.0695], ["Te", 0.4957, 0.6318, 0.9977], ["Te", 0.4937, 0.6288, 0.1417], ["Mo", 0.6393, 0.1109, 0.0715], ["Te", 0.3304, 0.801, 0.008], ["Te", 0.3292, 0.7987, 0.1322], ["Mo", 0.8276, 0.4803, 0.0703], ["Te", 0.4933, 0.1323, 0.999], ["Te", 0.4925, 0.1308, 0.1446], ["Mo", 0.011, 0.7982, 0.0692], ["Te", 0.6604, 0.4638, 0.9988], ["Te", 0.6629, 0.4668, 0.1429], ["Mo", 0.0067, 0.2964, 0.0687], ["Te", 0.6596, 0.9643, 0.9982], ["Te", 0.6605, 0.9621, 0.1435], ["N", 0.3702, 0.5001, 0.7492], ["Nb", 0.3763, 0.3289, 0.7387], ["O", 0.0685, 0.6714, 0.5879], ["Mg", 0.9667, 0.7939, 0.3684], ["Mg", 0.0831, 0.4442, 0.8553], ["O", 0.1299, 0.6105, 0.4562], ["O", 0.9037, 0.6449, 0.417], ["Mg", 0.0097, 0.6321, 0.2777], ["Mg", 0.8399, 0.9125, 0.7136], ["O", 0.2825, 0.5989, 0.5364], ["Mg", 0.3531, 0.748, 0.288], ["Mg", 0.6081, 0.8777, 0.651], ["Mg", 0.2407, 0.1565, 0.5261], ["O", 0.1497, 0.0087, 0.5791], ["O", 0.9518, 0.2942, 0.8932], ["O", 0.4147, 0.8595, 0.4371], ["O", 0.7173, 0.3149, 0.6867], ["Mg", 0.6565, 0.1938, 0.5163], ["O", 0.4282, 0.3936, 0.4804], ["O", 0.621, 0.5046, 0.5898], ["O", 0.5433, 0.6933, 0.5129], ["O", 0.5893, 0.1027, 0.4538], ["N", 0.1626, 0.855, 0.3818], ["Mg", 0.9223, 0.9003, 0.8332], ["Mg", 0.5339, 0.3559, 0.5308], ["O", 0.6743, 0.3205, 0.5723], ["Mg", 0.4363, 0.667, 0.5783], ["O", 0.2337, 0.2461, 0.7866], ["Mg", 0.1828, 0.1858, 0.3118], ["Mg", 0.2698, 0.406, 0.381], ["Mg", 0.2054, 0.0372, 0.3975], ["O", 0.9113, 0.4517, 0.8358], ["Mg", 0.3062, 0.7282, 0.4851], ["Mg", 0.1266, 0.4416, 0.2889], ["Nb", 0.5251, 0.5699, 0.4647], ["Nb", 0.3125, 0.6174, 0.7912], ["Mg", 0.859, 0.3126, 0.7221], ["Mg", 0.9683, 0.4625, 0.4751], ["Nb", 0.7233, 0.6705, 0.6192], ["O", 0.0929, 0.164, 0.4959], ["O", 0.3635, 0.5499, 0.4327], ["O", 0.4536, 0.238, 0.7617], ["O", 0.3816, 0.2538, 0.5767], ["O", 0.9927, 0.3152, 0.2457], ["O", 0.9691, 0.1799, 0.3515], ["Mg", 0.32, 0.8437, 0.3749], ["O", 0.1666, 0.5579, 0.6438], ["O", 0.0499, 0.9018, 0.8781], ["O", 0.614, 0.3142, 0.4717], ["N", 0.6729, 0.4133, 0.3723], ["Mg", 0.4451, 0.3896, 0.6267], ["Mg", 0.8536, 0.7031, 0.492], ["O", 0.2964, 0.6754, 0.3559], ["N", 0.466, 0.9473, 0.3177], ["O", 0.8066, 0.8266, 0.4703], ["Mg", 0.9707, 0.9568, 0.5875], ["O", 0.5883, 0.634, 0.3981], ["O", 0.3086, 0.2575, 0.6777], ["O", 0.1918, 0.0046, 0.6992], ["Mg", 0.4008, 0.0042, 0.4776], ["Mg", 0.1584, 0.8434, 0.8522], ["O", 0.2635, 0.4838, 0.8494], ["Mg", 0.3918, 0.2566, 0.4305], ["O", 0.1147, 0.3878, 0.4131], ["O", 0.2756, 0.9004, 0.6238], ["O", 0.8233, 0.5087, 0.2838], ["Mg", 0.0731, 0.1944, 0.4188], ["O", 0.3051, 0.0997, 0.4689], ["Nb", 0.2645, 0.5003, 0.6822], ["O", 0.7074, 0.1683, 0.3656], ["O", 0.8138, 0.5501, 0.7606], ["O", 0.8968, 0.1687, 0.456], ["O", 0.2524, 0.0726, 0.3101], ["Mg", 0.9029, 0.8582, 0.2699], ["Mg", 0.6114, 0.891, 0.3064], ["O", 0.3248, 0.8893, 0.8755], ["Mg", 0.2615, 0.7447, 0.6585], ["O", 0.8272, 0.5774, 0.6448], ["O", 0.8198, 0.8187, 0.3432], ["O", 0.0307, 0.5155, 0.327], ["O", 0.9528, 0.8672, 0.7521], ["O", 0.0126, 0.3151, 0.7974], ["O", 0.7969, 0.185, 0.553], ["Mg", 0.9785, 0.9693, 0.4769], ["O", 0.9819, 0.4871, 0.724], ["Mg", 0.4031, 0.525, 0.2769], ["O", 0.6349, 0.7667, 0.6069], ["O", 0.28, 0.5806, 0.2493], ["Mg", 0.6407, 0.116, 0.2927], ["N", 0.2619, 0.8506, 0.5181], ["O", 0.5041, 0.7024, 0.3035], ["Nb", 0.6275, 0.245, 0.4023], ["Mg", 0.7503, 0.4849, 0.4456], ["Mg", 0.1168, 0.5305, 0.5709], ["Mg", 0.2862, 0.1089, 0.6313], ["Nb", 0.0585, 0.1938, 0.7892], ["N", 0.1645, 0.613, 0.8085], ["O", 0.1007, 0.7349, 0.7001], ["O", 0.6721, 0.5632, 0.4848], ["O", 0.9853, 0.0806, 0.8399], ["O", 0.2457, 0.9244, 0.7844], ["O", 0.7387, 0.0408, 0.2718], ["O", 0.2463, 0.2368, 0.3901], ["O", 0.6233, 0.0465, 0.6511], ["O", 0.7503, 0.7855, 0.8128], ["N", 0.8477, 0.7609, 0.5752], ["O", 0.9944, 0.7787, 0.292], ["Mg", 0.6221, 0.8156, 0.7922], ["Mg", 0.5919, 0.2102, 0.7363], ["Mg", 0.4609, 0.7068, 0.3818], ["O", 0.1978, 0.7603, 0.261], ["O", 0.4365, 0.8202, 0.625], ["O", 0.6332, 0.8751, 0.3812], ["O", 0.8773, 0.0058, 0.5409], ["O", 0.8692, 0.209, 0.6684], ["Mg", 0.7307, 0.8071, 0.4064], ["Nb", 0.9756, 0.5672, 0.7843], ["Mg", 0.7984, 0.6962, 0.7652], ["O", 0.0511, 0.2227, 0.5947], ["Mg", 0.0029, 0.5778, 0.6577], ["O", 0.8685, 0.5322, 0.5135], ["O", 0.2484, 0.383, 0.3066], ["Mg", 0.5311, 0.5982, 0.7019], ["N", 0.5819, 0.2448, 0.2799], ["O", 0.4939, 0.0235, 0.754], ["Mg", 0.8925, 0.2562, 0.3918], ["Nb", 0.6483, 0.4113, 0.2989], ["N", 0.3968, 0.5329, 0.6393], ["O", 0.1342, 0.3242, 0.697], ["Mg", 0.8456, 0.2667, 0.8325], ["Mg", 0.7511, 0.2322, 0.6226], ["Nb", 0.4576, 0.9969, 0.6188], ["O", 0.0397, 0.3828, 0.5209], ["O", 0.7331, 0.7456, 0.2462], ["O", 0.0018, 0.0429, 0.2801], ["O", 0.9249, 0.0002, 0.6509], ["O", 0.7229, 0.7076, 0.6965], ["Mg", 0.7143, 0.4674, 0.6995], ["Nb", 1.0, 0.18, 0.6602], ["O", 0.311, 0.6655, 0.7191], ["O", 0.8468, 0.3807, 0.4214], ["Nb", 0.1036, 0.8624, 0.7385], ["Mg", 0.0913, 0.752, 0.4456], ["Mg", 0.4204, 0.0995, 0.3128], ["Mg", 0.8767, 0.5006, 0.3616], ["Nb", 0.1426, 0.8394, 0.5587], ["Mg", 0.3584, 0.0593, 0.7338], ["O", 0.9575, 0.0957, 0.7366], ["O", 0.4574, 0.1674, 0.3851], ["Mg", 0.6547, 0.0436, 0.7296], ["O", 0.4434, 0.1126, 0.6638], ["Mg", 0.9178, 0.1457, 0.2764], ["Mg", 0.5743, 0.9836, 0.4012], ["Mg", 0.3991, 0.9071, 0.8078], ["O", 0.6671, 0.8934, 0.7243], ["Mg", 0.171, 0.8915, 0.3039], ["O", 0.9111, 0.428, 0.6073], ["Mg", 0.6507, 0.6733, 0.3139], ["Mg", 0.7233, 0.833, 0.5324], ["O", 0.5502, 0.4946, 0.2861], ["Nb", 0.8085, 0.4821, 0.5802], ["O", 0.0329, 0.833, 0.5007], ["Mg", 0.2042, 0.4707, 0.479], ["O", 0.4537, 0.7762, 0.8114], ["O", 0.0227, 0.7366, 0.8042], ["O", 0.5413, 0.4444, 0.7003], ["Nb", 0.942, 0.1874, 0.5234], ["O", 0.4998, 0.0628, 0.5547], ["Mg", 0.1419, 0.5569, 0.3864], ["O", 0.0254, 0.0024, 0.4052], ["Mg", 0.9232, 0.0052, 0.3497], ["O", 0.7406, 0.1961, 0.7727], ["H", 0.2179, 0.7886, 0.226], ["H", 0.2595, 0.5892, 0.2146], ["H", 0.928, 0.3354, 0.2379], ["H", 0.7101, 0.6794, 0.2217], ["H", 0.921, 0.3008, 0.9263], ["H", 0.083, 0.9756, 0.8993], ["H", 0.2977, 0.4284, 0.848], ["H", 0.3444, 0.8555, 0.905]]}, "definitions": "The barrier for holes is the channel's valence edge less the insulator's, and that for electrons is the insulator's conduction edge less the channel's. By our own rule, the glass's valence edge passes over one filled level for every 20 anions, which in oxides usually puts it 0.2 to 0.7 eV under the highest, and with nitrogen can put it further. Its conduction edge passes over up to as many empty levels that are spread over fewer than ten atoms.", "run_times": ["r²SCAN and HSE06 on the channel in our DFT code, 2 runs (3 to 12 atoms): 17 to 235 s each on 16 vCPUs (AMD EPYC, Intel Xeon).", "melt, quench and vibrations of the glass with PET-MAD, 6 runs (123 atoms): 2,647 to 3,826 s each on 4 vCPUs (AMD EPYC).", "r²SCAN relaxation of the glass in our DFT code, 6 runs (123 atoms): 185 to 620 s each on 16 vCPUs (AMD EPYC).", "levels of the glass in our DFT code, once with HSE06 and twice with dielectric-dependent PBE0, 6 runs (123 atoms): 442 to 707 s each on 16 vCPUs (AMD EPYC, Intel Xeon).", "melt and quench of the film with PET-MAD, 16 runs (180 atoms): 2,513 to 4,135 s each on 4 vCPUs (AMD EPYC).", "relaxation of the sheet on the film with PET-MAD and D3, 16 runs (216 atoms): 531 to 1,102 s each on 4 vCPUs (AMD EPYC).", "r²SCAN+rVV10 relaxation of the stack in our DFT code, 16 runs (216 atoms): 117 to 343 s each on 16 vCPUs (AMD EPYC, Intel Xeon)."]}